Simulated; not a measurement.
{"formula": "C8H7CoN3O2S2", "space_group": "P-1", "property": "band gap", "method": {"name": "HSE06, without phonons or spin–orbit coupling", "program": "dft", "known_error": "In our tests on 44 magnetic insulators of 3d metals, HSE06 missed the measured gap, mostly an edge of absorption, by 0.7 eV on average, and was usually too wide."}, "notes": ["Whether the gap is direct is judged in the zone of the magnetic cell, which is twice as large as the crystal's primitive cell and folds its bands.", "Excitations within a partly filled d shell can absorb light far below this gap.", "The remaining notes are on the crystal's structure and ground state.", "r²SCAN+rVV10 can choose the wrong magnetic order, or give one to a crystal that really has none."], "caution": "The crystal's structure or ground state is in some doubt; see the notes after the results.", "structure": {"cell": {"a": 7.373, "b": 8.242, "c": 10.074, "alpha": 71.74, "beta": 68.83, "gamma": 79.08}, "sites": [["Co", "2i", 0.1284, 0.1559, -0.0073], ["C", "2i", 0.0498, 0.8188, 0.3508], ["C", "2i", 0.1137, 0.7024, 0.4588], ["C", "2i", 0.1697, 0.5455, 0.8504], ["C", "2i", 0.2402, 0.5597, 0.426], ["C", "2i", 0.2376, 0.6666, 0.1767], ["C", "2i", 0.3068, 0.5457, 0.281], ["C", "2i", 0.405, 0.2926, 0.5122], ["C", "2i", 0.4779, 0.0499, 0.1418], ["O", "2i", 0.0313, 0.9094, 0.1147], ["O", "2i", 0.2856, 0.4456, 0.5387], ["N", "2i", 0.1083, 0.7972, 0.2134], ["N", "2i", 0.1567, 0.3983, 0.8777], ["N", "2i", 0.3794, 1.0422, 0.8831], ["H", "2i", 0.0637, 0.7184, 0.5696], ["H", "2i", 0.0503, 0.0694, 0.6337], ["H", "2i", 0.2777, 0.6639, 0.0629], ["H", "2i", 0.3415, 0.2277, 0.462], ["H", "2i", 0.4082, 0.4412, 0.2479], ["H", "2i", 0.4486, 0.6765, 0.5611], ["H", "2i", 0.4082, 0.2129, 0.6203], ["S", "2i", 0.1907, 0.7494, 0.8167], ["S", "2i", 0.2792, 0.1793, 0.1731]], "relaxed_in": "r²SCAN+rVV10", "starting_structure": "a measured one from the Crystallography Open Database"}, "values": {"band_gap_eV": 3.56, "gap_type": "indirect, but nearly direct", "least_direct_gap_eV": 3.59}, "ground_state": {"method": "r²SCAN+rVV10", "program": "dft", "energy_above_hull_meV_per_atom": 362, "band_gap_eV": 1.3, "magnetic_order": "antiferromagnetic"}, "notes_on_the_results": {"notes": ["The remaining notes are on the crystal's structure and ground state.", "The crystal's relaxation moved far from the starting structure.", "Its volume ends 6% smaller and its cell's a ends 6% shorter than in the measured structure from which it began. The calculation leaves out thermal and zero-point expansion."]}, "run_times": {"this_property": ["HSE06 single point with band energies (92 atoms, 8 k-points, bands at 4 k-points, spin-polarised): 2.7 min on 32 vCPUs (AMD EPYC)."]}}